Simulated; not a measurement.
{"formula": "AgF2", "space_group": "I4/mcm", "property": "orbital make-up of the electronic states", "method": {"name": "r²SCAN, with Löwdin's projections of the states", "program": "our DFT code", "known_error": "In our tests on 61 crystals, our DFT code and VASP agreed within 0.05 eV on a centre and 1 point on a share nine times in ten, but another choice of orbitals often changes a share by 10 to 60% of itself, and typically moves a centre by 0.1 eV, or by 0.3 for an early metal's d and 0.7 for a metal's p."}, "notes": ["Our DFT code projects the states on free atoms' orbitals, made orthogonal by Löwdin's method, and our own script averages over energy, so counts and shares are approximate.", "A shell's centre is the mean energy of the middle 80% of its filled states, over all its element's atoms, and its marks are the means around their 10% and 90% points. Its count includes its share of the bonds, so a formally empty shell has one too.", "What a shell has below the lowest energy that is counted, as in the 2s bands of N, O and F, is left out, so its count can be short.", "Energies are from the valence-band top, and states are counted down to −12 eV. A shell may have gaps between its marks, so its centre is a mean and needn't be a level. Weight in a distant band can pull a mark far out, and the centre too.", "The shares of the highest filled and the lowest empty state are means over any states that are degenerate with them. Those within 0.3 eV can differ, since a flatter band nearby can outweigh that state.", "The rest of the states lies in shells that aren't named, such as most elements' outer s, or in no orbital, as between the atoms. Most metals' empty p shells aren't projected on, so their neighbours' counts and shares take in part of that weight."], "caution": "The crystal's structure or ground state is in some doubt; see the notes after the results.", "structure": {"cell": {"a": 5.533, "c": 10.828}, "sites": [["Ag", "4a", 0, 0, 0.25], ["Ag", "4d", 0, 0.5, 0], ["F", "16l", 0.1808, 0.6808, 0.1269]], "relaxed_in": "r²SCAN", "starting_structure": "a calculated one from the Alexandria database"}, "values": {"filled_shells": {"Ag 4d": {"electrons_per_atom": 9.4, "centre_eV": -2.34, "lower_mark_eV": -5.8, "upper_mark_eV": -0.5}, "F 2p": {"electrons_per_atom": 5.6, "centre_eV": -3.85, "lower_mark_eV": -5.9, "upper_mark_eV": -1.7}}, "shares_within_0.3_eV_of_the_valence_band_top_percent": {"Ag 4d": 74, "F 2p": 26, "the rest": 1}, "shares_within_0.3_eV_of_the_conduction_band_bottom_percent": {"Ag 4d": 51, "F 2p": 47, "the rest": 3}, "shares_of_the_highest_filled_state_percent": {"Ag 4d": 71, "F 2p": 29}, "shares_of_the_lowest_empty_state_percent": {"Ag 4d": 50, "F 2p": 48, "the rest": 3}}, "ground_state": {"method": "r²SCAN", "program": "our DFT code", "energy_above_hull_meV_per_atom": 23, "magnetic_order": "none"}, "notes_on_the_results": {"notes": ["The remaining notes are on the crystal's structure and ground state.", "The crystal lies 23 meV per atom above another structure of this formula, a measured one (COD 1509321) in space group Pbca.", "In r²SCAN, a gap as narrow as this crystal's is often half the real one, or less."]}, "run_times": {"this_property": ["Our DFT code, r²SCAN single point with density of states (12 atoms, 6×6×6 k-mesh, 11×11×11 k-mesh for the density of states): 10 s on 16 vCPUs (AMD EPYC)."]}}